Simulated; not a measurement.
{"formula": "Sc2AgAu3", "space_group": "P4mm", "property": "orbital make-up of the electronic states", "method": {"name": "r²SCAN, with Löwdin's projections of the states", "program": "our DFT code", "known_error": "In our tests on 61 crystals, our DFT code and VASP agreed within 0.05 eV on a centre and 1 point on a share nine times in ten, but another choice of orbitals often changes a share by 10 to 60% of itself, and typically moves a centre by 0.1 eV, or by 0.3 for an early metal's d and 0.7 for a metal's p."}, "notes": ["Our DFT code projects the states on free atoms' orbitals, made orthogonal by Löwdin's method, and our own script averages over energy, so counts and shares are approximate.", "A shell's centre is the mean energy of the middle 80% of its filled states, over all its element's atoms, and its marks are the means around their 10% and 90% points. Its count includes its share of the bonds, so a formally empty shell has one too.", "Energies are from the Fermi level, and states are counted down to −12 eV, or −17 for Sc 3d. A shell may have gaps between its marks, so its centre is a mean and needn't be a level. Weight in a distant band can pull a mark far out, and the centre too.", "Densities of states are of both spins, and are converged to about 5%, except beside narrow peaks and in dips. Those at the Fermi level are averaged over about 0.1 eV, so beside a steep edge they take in its tail.", "The d shell of Sc is wide enough to take in part of the neighbours' states, so its weight in the filled states and at the Fermi level can be too high.", "These states are calculated without spin–orbit coupling, which would split Au 5d."], "caution": "Some of these results are doubtful; see the notes after them.", "structure": {"cell": {"a": 3.542, "c": 8.785}, "sites": [["Sc", "1a", 0, 0, 0], ["Sc", "1b", 0.5, 0.5, 0.4907], ["Ag", "1a", 0, 0, 0.6667], ["Au", "1a", 0, 0, 0.3397], ["Au", "1b", 0.5, 0.5, 0.1588], ["Au", "1b", 0.5, 0.5, 0.8309]], "relaxed_in": "r²SCAN", "starting_structure": "a calculated one from the Open Quantum Materials Database"}, "values": {"filled_shells": {"Sc 3d": {"electrons_per_atom": 1.9, "centre_eV": -2.51, "lower_mark_eV": -6.1, "upper_mark_eV": -0.4}, "Ag 4d": {"electrons_per_atom": 9.8, "centre_eV": -5.21, "lower_mark_eV": -6.3, "upper_mark_eV": -3.8}, "Au 5d": {"electrons_per_atom": 9.6, "centre_eV": -4.95, "lower_mark_eV": -6.2, "upper_mark_eV": -3.6}}, "states_at_the_fermi_level_per_eV_per_atom": 0.32, "mean_states_per_eV_per_atom_in_ranges_from_the_fermi_level": {"−1.5 to 0 eV": 0.39, "−0.3 to 0 eV": 0.35, "0 to 0.3 eV": 0.33, "0 to 1.5 eV": 0.46}, "shares_at_the_fermi_level_percent": {"Sc 3d": 50, "Au 5d": 4, "Ag 4d": 1, "the rest": 45}, "states_at_the_fermi_level_per_eV_per_atom_of_its_element": {"Sc 3d": 0.48, "Ag 4d": 0.016, "Au 5d": 0.029}}, "ground_state": {"method": "r²SCAN", "program": "our DFT code", "energy_above_hull_meV_per_atom": 0, "magnetic_order": "none"}, "notes_on_the_results": {"notes": ["Within 1.5 eV of the Fermi level the density of states, per eV and atom and averaged over about 0.1 eV, is highest (1.13) at the upper end of that range. Within 1.5 eV of the Fermi level it is lowest (0.22) at +0.60 eV.", "The rest of the states lies in shells that aren't named, such as most elements' outer s, or in no orbital, as between the atoms. At the Fermi level it is so large that the named shells are a poor description. Most metals' empty p shells aren't projected on, so their neighbours' counts and shares take in part of that weight."]}, "run_times": {"this_property": ["Our DFT code, r²SCAN single point with density of states (6 atoms, 400 k-points, 2,888-point k-mesh for the density of states): 65 s on 4 vCPUs (AMD EPYC)."]}}